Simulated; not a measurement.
{"formula": "Y2FeAuC", "space_group": "P4/mmm", "property": "orbital make-up of the electronic states", "method": {"name": "r²SCAN, with Löwdin's projections of the states", "program": "our DFT code", "known_error": "In our tests on 61 crystals, our DFT code and VASP agreed within 0.05 eV on a centre and 1 point on a share nine times in ten, but another choice of orbitals often changes a share by 10 to 60% of itself, and typically moves a centre by 0.1 eV, or by 0.3 for an early metal's d and 0.7 for a metal's p."}, "notes": ["Our DFT code projects the states on free atoms' orbitals, made orthogonal by Löwdin's method, and our own script averages over energy, so counts and shares are approximate.", "A shell's centre is the mean energy of the middle 80% of its filled states, over all its element's atoms, and its marks are the means around their 10% and 90% points. Its count includes its share of the bonds, so a formally empty shell has one too.", "Energies are from the Fermi level, and states are counted down to −12 eV, or −17 for Y 4d and C 2p. A shell may have gaps between its marks, so its centre is a mean and needn't be a level. Weight in a distant band can pull a mark far out, and the centre too.", "Densities of states are of both spins, and are converged to about 5%, except beside narrow peaks and in dips. Those at the Fermi level are averaged over about 0.1 eV, so beside a steep edge they take in its tail.", "The rest of the states lies in shells that aren't named, such as most elements' outer s, or in no orbital, as between the atoms. Most metals' empty p shells aren't projected on, so their neighbours' counts and shares take in part of that weight.", "The d shell of Y is wide enough to take in part of the neighbours' states, so its weight in the filled states and at the Fermi level can be too high.", "These states are calculated without spin–orbit coupling, which would split Au 5d.", "The remaining notes are on the crystal's structure and ground state.", "r²SCAN can give a metal moments that are too large, or that the real one lacks, and can choose the wrong order."], "structure": {"cell": {"a": 4.981, "c": 3.738}, "sites": [["Y", "2e", 0, 0.5, 0.5], ["Fe", "1a", 0, 0, 0], ["Au", "1c", 0.5, 0.5, 0], ["C", "1b", 0, 0, 0.5]], "relaxed_in": "r²SCAN", "starting_structure": "a calculated one from the Alexandria database"}, "values": {"filled_shells": {"Y 4d": {"electrons_per_atom": 2.1, "centre_eV": -2.53, "lower_mark_eV": -6.5, "upper_mark_eV": -0.4}, "Fe 3d": {"electrons_per_atom": 6.7, "centre_eV": -2.35, "lower_mark_eV": -4.5, "upper_mark_eV": -0.7}, "Au 5d": {"electrons_per_atom": 9.6, "centre_eV": -4.9, "lower_mark_eV": -5.3, "upper_mark_eV": -4.3}, "C 2p": {"electrons_per_atom": 3.5, "centre_eV": -3.01, "lower_mark_eV": -5.0, "upper_mark_eV": -1.2}}, "states_at_the_fermi_level_per_eV_per_atom": 0.36, "mean_states_per_eV_per_atom_in_ranges_from_the_fermi_level": {"−1.5 to 0 eV": 0.61, "−0.3 to 0 eV": 0.34, "0 to 0.3 eV": 0.46, "0 to 1.5 eV": 0.51}, "shares_at_the_fermi_level_percent": {"Y 4d": 47, "Fe 3d": 17, "C 2p": 3, "Au 5d": 3, "the rest": 30}, "states_at_the_fermi_level_per_eV_per_atom_of_its_element": {"Y 4d": 0.43, "Fe 3d": 0.31, "Au 5d": 0.055, "C 2p": 0.061}}, "ground_state": {"method": "r²SCAN", "program": "our DFT code", "energy_above_hull_meV_per_atom": 0, "magnetic_order": "antiferromagnetic"}, "notes_on_the_results": {"notes": ["Within 1.5 eV of the Fermi level the density of states, per eV and atom and averaged over about 0.1 eV, is highest (1.26) at −0.75 eV. It stays above half of that from −0.93 to −0.43 eV. Within 1.5 eV of the Fermi level it is lowest (0.32) at −0.10 eV."]}, "run_times": {"this_property": ["Our DFT code, r²SCAN single point with density of states (10 atoms, 245 k-points, 1,521-point k-mesh for the density of states, spin-polarised): 18 s on 16 vCPUs (AMD EPYC)."]}}